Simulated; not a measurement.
{"formula": "Sr3TiMo2O9", "space_group": "C2", "property": "relaxed structure and formation energy", "method": {"name": "r²SCAN+U (U = 1.4 eV on Ti and 2.7 eV on Mo)", "program": "dft", "known_error": "On oxides and halides with a U in our tests, it missed measured formation enthalpies by 0.03 eV per atom and volumes by 1% on average. Its competing phases and elements may have used any of our builds. Put on one zero, their energies agreed within 0.13 meV per atom in nine of ten, but about one magnetic run in fifty ended in another state."}, "notes": ["A learned potential took the relaxation's first steps, and DFT finished it. No distortion of lower symmetry was looked for, except any that an order of spins or orbitals brings, so the crystal may be unstable against one.", "The hull is built from a list of measured and predicted phases of these elements, in the same method. Most of those were relaxed by a learned potential and then loosely by DFT, which in a few left the potential's cell as it was.", "The energies of the metals with a U, and of O₂, F₂ and Cl₂, each have a shift that is fitted to measured formation enthalpies.", "A label such as Sr1 counts that element's sites, in the structure's order.", "The formation energy is relative to fcc Sr (ferromagnetic in r²SCAN, unlike the real metal; the moments lower that metal by about 8 meV per Sr atom), Ti's fitted energy, Mo's fitted energy and O₂'s fitted energy.", "Its gap is called direct or indirect in the zone of the magnetic cell, which is twice as large as the crystal's primitive cell and folds its bands.", "The gap in r²SCAN+U may be too narrow, but a U on Mo or W can also open a gap in a crystal that is really a metal.", "r²SCAN+U can choose the wrong magnetic order, or give one to a crystal that really has none.", "With a U, an order of the d orbitals can distort a crystal far more than it really does."], "caution": "Some of these results are doubtful; see the notes after them.", "structure": {"cell": {"a": 9.69, "b": 5.657, "c": 6.905, "beta": 90.84}, "sites": [["Sr", "2a", 0, 0, 0], ["Sr", "4c", 0.1676, 0.4997, 0.6628], ["Ti", "2b", 0, 0.0013, 0.5], ["Mo", "4c", 0.1659, 0.4995, 0.1687], ["O", "2a", 0, 0.5075, 0], ["O", "4c", 0.0793, 0.2364, 0.336], ["O", "4c", 0.0807, 0.746, 0.3377], ["O", "4c", 0.1675, 0.9919, 0.6615], ["O", "4c", 0.2479, 0.2588, 0.9975]], "relaxed_in": "r²SCAN+U (U = 1.4 eV on Ti and 2.7 eV on Mo)", "before_relaxation": {"source": "a guess, made by putting other elements into another crystal's structure, and relaxing or resizing it with learned potentials", "space_group": "P-3m1", "cell": {"a": 5.586, "c": 6.844}, "sites": [["Sr", "1a", 0, 0, 0], ["Sr", "2d", "1/3", "2/3", 0.3428], ["Ti", "1b", 0, 0, 0.5], ["Mo", "2d", "1/3", "2/3", 0.8363], ["O", "3e", 0.5, 0, 0], ["O", "6i", 0.1659, 0.8341, 0.6658]]}}, "values": {"formation_energy_eV_per_atom": -2.902, "energy_above_hull_meV_per_atom": 9, "band_gap_eV": 1.08, "gap_is_direct": false, "least_direct_gap_eV": 1.17, "density_g_per_cm3": 5.67, "volume_Å3_per_atom": 12.61, "magnetic_order": "antiferromagnetic", "kind_of_order_is_decided_in_this_method": true, "net_moment_μB_per_formula_unit": 0.0, "dimensions_of_bonding": 3, "is_polar": true, "nearest_neighbours_Å": {"Ti–O": 1.92, "Mo–O": 1.97, "Sr–O": 2.76}, "neighbours": {"Sr1 and Sr2": "12 O at 2.76 to 2.87 Å [SrO₁₂ cuboctahedron]", "Ti": "6 O (2 at 1.92, 2 at 1.96 and 2 at 1.99 Å) [TiO₆ octahedron]", "Mo": "6 O at 1.97 to 2.07 Å [MoO₆ octahedron]", "O1 and O5": "2 Mo at 1.97 to 2.05 Å (177° apart) and 4 Sr at 2.78 to 2.87 Å", "O2, O3 and O4": "1 Ti at 1.92 to 1.99 Å, 1 Mo at 1.98 to 2.07 Å (Ti–O–Mo 177 to 178°) and 4 Sr at 2.76 to 2.87 Å"}, "shortest_distances_of_other_pairs_Å": {"Sr–Mo": 3.41, "Sr–Ti": 3.43, "Sr–Sr": 3.92, "Ti–Mo": 3.94, "Mo–Mo": 3.94}, "lowest_mixture_of_other_formulas": [{"formula": "SrMoO3", "space_group": "P-1", "share_of_atoms": 0.667, "formation_energy_eV_per_atom": -2.637, "structure_is_from": "the Materials Project"}, {"formula": "SrTiO3", "space_group": "I4/mcm", "share_of_atoms": 0.333, "formation_energy_eV_per_atom": -3.459, "structure_is_from": "the Materials Project"}], "energy_above_that_mixture_meV_per_atom": 9}, "notes_on_the_results": {"notes": ["The crystal's relaxation began in space group P-3m1 with 15 atoms in the primitive cell, and didn't keep that symmetry.", "Through its 12 O, Sr1 shares faces with 6 Sr, 2 Ti and 6 Mo, and corners with 12 Sr. Through its 12 O, Sr2 shares faces with 6 Sr, 3 Ti and 5 Mo, and corners with 12 Sr. Through its 6 O, Ti shares faces with 8 Sr, and corners with 6 Mo. Through its 6 O, Mo shares faces with 8 Sr, and corners with 3 Ti and 3 Mo (Mo–O–Mo 177°).", "No other structure of this formula was found to lie lower.", "Occupations of the d shells' natural orbitals, out of 1 for each spin, with U = 2.7 eV on Mo and 1.4 eV on Ti: Ti, 0.28 × 2, 0.20, 0.19 × 2 in both spins; Mo, majority 0.96, 0.92, 0.36 × 2, 0.33 and minority 0.33, 0.31, 0.25, 0.22, 0.19.", "The electrons with a U may settle in several states, and this is the lowest that a search found in this cell. The orbitals with a U have less symmetry than the starting structure, and the atoms were free to follow."]}, "run_times": {"relaxation_and_ground_state": ["The learned potential PET-MAD, first guess at the structure, which DFT may not use (15 atoms): 13 s on 4 vCPUs (AMD EPYC).", "r²SCAN+U single point, 9 runs (15 atoms): from 18 s (96 k-points, light settings) to 44 s (4×4×4 k-mesh, spin-polarised) on 4 vCPUs (AMD EPYC), summing to 4.8 min.", "r²SCAN+U single point, 20 runs (spin-polarised): from 15 s (15 atoms, 100 k-points, light settings) to 55 s (30 atoms, 72 k-points, light settings) on 16 vCPUs (AMD EPYC), summing to 10 min.", "r²SCAN+U search for the lowest filling of the orbitals, 3 runs (spin-polarised, light settings): from 70 s (30 atoms, 12 k-points) to 7.9 min (15 atoms, 18 k-points) on 4 vCPUs (AMD EPYC), summing to 15 min.", "r²SCAN+U relaxation, 5 runs (spin-polarised): from 49 s (15 atoms, 90 k-points, 9 steps) to 90 s (30 atoms, 36 k-points, 10 steps) on 16 vCPUs (AMD EPYC), summing to 5.8 min.", "r²SCAN+U single point with band energies, 3 runs (30 atoms, 108 k-points, spin-polarised): from 1.8 min (bands at 65 k-points) to 2.2 min (bands at 70 k-points) on 16 vCPUs (AMD EPYC), summing to 6.0 min.", "Together these used 7.1 vCPU-hours."]}}